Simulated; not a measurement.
{"formula": "KAgPuSe3", "space_group": "Cmcm", "property": "relaxed structure and formation energy", "method": {"name": "r²SCAN+rVV10", "program": "dft", "known_error": "On compounds of Pa to Cm in our tests, with or without rVV10, it missed over 50 measured formation enthalpies by 0.07 to 0.08 eV per atom and 147 volumes by 2.2% on average."}, "notes": ["A learned potential took the relaxation's first steps, and DFT finished it. No distortion of lower symmetry was looked for, except any that an order of spins or orbitals brings, so the crystal may be unstable against one.", "The values with spin–orbit coupling rest on a further run, with no atom moved and the spins started along c. All the others leave it out. With Pa to Cm we haven't tested the coupling's effect on the formation energy against measurement, and it can differ much between functionals and between programs.", "The hull is built from a list of measured and predicted phases of these elements, in the same method. Most of those were relaxed by a learned potential and then loosely by DFT, which in a few left the potential's cell as it was.", "In our tests the cohesive energies of 22 transition metals missed by 0.4 eV per atom on average, and a compound carries its elements' errors in proportion.", "In our tests the cohesive energies of Th to Cm missed by up to 1 eV per atom.", "The density takes Pu's mass number as 244.", "A label such as Se1 counts that element's sites, in the structure's order.", "The formation energy is relative to bcc K, fcc Ag, distorted δ-Pu (not its usual form, antiferromagnetic in r²SCAN+rVV10, unlike the real metal) and trigonal Se.", "Our list of phases has no other structure of this formula, so none was compared.", "A partly filled 5f shell has several states in r²SCAN, and a calculation can end in one that is up to 0.1 eV per atom above the lowest, with another gap and another ranking of the magnetic orders.", "The moments on plutonium are the spins alone, without the orbital moment, which opposes the spin and is usually as large or larger. The real moments on plutonium, and their order, may be quite different, or they may vanish. With five 5f electrons plutonium's real moment is about 1 μB at most, and with six it is zero, so a larger spin here doesn't mean a larger real moment.", "Plutonium has no stable isotope, so this crystal is radioactive.", "r²SCAN+rVV10 can choose the wrong magnetic order, or give one to a crystal that really has none."], "caution": "Some of these results are doubtful; see the notes after them.", "structure": {"cell": {"a": 4.232, "b": 14.174, "c": 10.789}, "sites": [["K", "4c", 0, 0.2528, 0.25], ["Ag", "4c", 0, 0.5426, 0.25], ["Pu", "4a", 0, 0, 0], ["Se", "4c", 0, 0.9306, 0.25], ["Se", "8f", 0, 0.3688, 0.5416]], "relaxed_in": "r²SCAN+rVV10", "before_relaxation": {"source": "a calculated one from the Open Quantum Materials Database", "space_group": "Cmcm", "cell": {"a": 4.262, "b": 14.654, "c": 10.781}, "sites": [["K", "4c", 0, 0.2506, 0.25], ["Ag", "4c", 0, 0.5363, 0.25], ["Pu", "4a", 0, 0, 0], ["Se", "4c", 0, 0.9279, 0.25], ["Se", "8f", 0, 0.3732, 0.5424]]}}, "values": {"formation_energy_eV_per_atom": -1.294, "energy_above_hull_meV_per_atom": 0, "cohesive_energy_eV_per_atom": 3.94, "band_gap_eV": 0.23, "gap_is_direct": false, "least_direct_gap_eV": 0.44, "density_g_per_cm3": 6.44, "volume_Å3_per_atom": 26.97, "magnetic_order": "antiferromagnetic", "kind_of_order_is_decided_in_this_method": true, "net_moment_μB_per_formula_unit": 0.0, "formation_energy_with_spin_orbit_eV_per_atom": -1.3, "band_gap_with_spin_orbit_eV": 0.19, "dimensions_of_bonding": 3, "is_polar": false, "nearest_neighbours_Å": {"Ag–Se": 2.58, "Pu–Se": 2.85, "K–Se": 3.29}, "neighbours": {"K": "8 Se (2 at 3.29, 4 at 3.54 and 2 at 3.55 Å)", "Ag": "4 Se (2 at 2.58 and 2 at 2.65 Å) [AgSe₄ tetrahedron, angles 106 to 122°]", "Pu": "6 Se (4 at 2.85 and 2 at 2.87 Å) [PuSe₆ octahedron, angles 84 to 96°]", "Se1": "2 Ag at 2.65 Å, 2 Pu at 2.87 Å and 2 K at 3.29 Å", "Se2": "1 Ag at 2.58 Å, 2 Pu at 2.85 Å and 3 K (2 at 3.54 and 1 at 3.55 Å)"}, "shortest_distances_of_other_pairs_Å": {"Ag–Pu": 3.48, "K–Ag": 3.65}, "lowest_mixture_of_other_formulas": [{"formula": "K2Ag2PuSe4", "space_group": "C2/m", "share_of_atoms": 0.75, "formation_energy_eV_per_atom": -1.16, "structure_is_from": "Alexandria"}, {"formula": "PuSe2", "space_group": "P2_1/c", "share_of_atoms": 0.25, "formation_energy_eV_per_atom": -1.658, "structure_is_by_analogy": true}], "energy_above_that_mixture_meV_per_atom": -10}, "notes_on_the_results": {"notes": ["Through its 4 Se, Ag shares edges with 4 Pu, and corners with 2 Ag (Ag–Se–Ag 106°). Through its 6 Se, Pu shares edges with 4 Ag and 2 Pu, and corners with 2 Pu (Pu–Se–Pu 140°). That count leaves out K.", "The relaxed crystal is itself among the listed phases, one from OQMD.", "Its gap is called direct or indirect in the zone of the magnetic cell, which is twice as large as the crystal's primitive cell and folds its bands. r²SCAN puts the filled 5f levels of plutonium too high and the empty ones too low, so the real gap may be much wider than r²SCAN's.", "Spin–orbit coupling changes the gap by at most a third, and on average narrows the direct gaps by under a third of the least one, so the bands are taken not to be inverted by it. Its band edges weren't searched for again with spin–orbit coupling, so its gap with that may be too wide."]}, "run_times": {"relaxation_and_ground_state": ["The learned potential PET-OMat, first guess at the structure, which DFT may not use (12 atoms): 8 s on 4 vCPUs (AMD EPYC).", "r²SCAN+rVV10 single point, 3 runs (12 atoms, 48 k-points, spin-polarised): from 66 s (light settings) to 2.3 min on 4 vCPUs (Intel Xeon), summing to 4.6 min.", "r²SCAN+rVV10 single point, 11 runs (spin-polarised): from 28 s (24 atoms, 24 k-points, light settings) to 79 s (24 atoms, 72 k-points) on 16 vCPUs, summing to 9.7 min.", "r²SCAN+rVV10 relaxation (12 atoms, 81 k-points, spin-polarised, 6 steps): 2.5 min on 16 vCPUs (Intel Xeon).", "r²SCAN+rVV10 single point with band energies, 3 runs (24 atoms, spin-polarised): from 54 s (20 k-points, bands at 13 k-points) to 4.5 min (72 k-points, bands at 74 k-points) on 16 vCPUs, summing to 8.9 min.", "r²SCAN+rVV10+SOC single point with band energies (24 atoms, 20 k-points, bands at 13 k-points): 10 min on 16 vCPUs (AMD EPYC).", "Together these used 8.7 vCPU-hours."]}}